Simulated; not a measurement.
{"material": "amorphous Al₅₅Zr₂₈Hf₁₇ oxynitride with 37% N", "family": "amorphous high-κ oxides", "design": {"base": "Al", "second": "Zr", "second_percent": 28, "third": "Hf", "third_percent": 17, "fourth": null, "fourth_percent": 0, "nitrogen": 37}, "nominal_atomic_percent": {"Al": 22.4, "Hf": 6.92, "N": 21.93, "O": 37.35, "Zr": 11.4}, "method": "One cell of this glass, which learned potentials quenched from the melt and DFT then relaxed. One cell's values scatter about the glass's. Springs kept the hot anions from pairing. So fast a quench leaves more disorder than a real glass has, and the composition may really crystallise or unmix. VASP then calculated the cells in r²SCAN+rVV10 at one k-point, without spin. A cell counts as relaxed if no force is over 0.15 eV/Å. A learned potential proposes how the ions follow a strain or a field, and directions in which it slides are pinned. That can leave one cell's modulus a fifth too high. The moduli are Voigt's averages, an upper bound. Neighbours are counted within 1.32 times the cation's usual distance to its three nearest anions, and their means are over the cations. The mean bond length averages each kind of bond's median. The formation energy is from the elements' crystals and molecules, whose runs had their own cutoff and k-meshes, with no correction. The electrons' responses are plain r²SCAN's. The spectrum is of independent electrons on a finer mesh, with the empty bands raised by HSE06's shift. Tauc's line is fitted where α is 30,000 to 200,000 per cm, and no gap is given where it ends well below the cells' lowest transitions. The index is at 633 nm, from ε∞ in a finite field, with that spectrum's dispersion.", "check_against_measurements": {"summary": "Against measurements on dense films and bulk glasses of oxides and oxynitrides, this method's mean error, and its root-mean-square error in a change, were: density 1% low and 5% (45 cases); Young's modulus 18% low and 21% (29 cases); index 1% high and 3% (34 cases); dielectric constant κ 3% low and 37% (76 cases); Tauc gap 13% low and 23% (31 cases, and 1 with no value). Over amorphous materials of all sorts, they were 1% high and 2% for 50 bond lengths, and 1% high and 13% for 53 coordination numbers. No formation energy or thermal conductivity was compared.", "properties": {"density": {"bar": "met", "least_change_taken_as_resolved": "12%"}, "Young's modulus": {"bar": "missed, with an error in a change of 21% (23% among films), against a bar of 11% and 64% for predicting no change", "least_change_taken_as_resolved": "26%"}, "refractive index": {"bar": "missed, with an error in a change of 4.1% among films, against a bar of 3.5% and 19% for predicting no change", "least_change_taken_as_resolved": "7%"}, "dielectric constant κ": {"bar": "missed, with an error in a change of 37% (45% among films), against a bar of 15% and 90% for predicting no change", "least_change_taken_as_resolved": "57%"}, "Tauc gap": {"bar": "missed, with an error in a change of 23%, against a bar of 9% and 39% for predicting no change", "least_change_taken_as_resolved": "26%"}, "mean bond length": {"bar": "missed, with an error in a change of 2.7% among films, against a bar of 2% and 22% for predicting no change", "least_change_taken_as_resolved": "4%"}, "mean coordination number": {"bar": "missed, with an error in a change of 13% (15% among films), against a bar of 10% and 69% for predicting no change", "least_change_taken_as_resolved": "17%"}}}, "atoms_in_the_cell": {"Al": 22, "Hf": 7, "N": 22, "O": 36, "Zr": 11}, "density_g_per_cm3": 5.236, "youngs_modulus_gpa": 179.674, "mean_coordination": 5.075, "mean_bond_length_angstrom": 2.007, "formation_energy_ev_per_atom": -2.648, "static_dielectric_constant": 16.255, "refractive_index": 2.152, "tauc_gap_ev": 3.971, "bulk_modulus_gpa": 140.723, "shear_modulus_gpa": 69.793, "electronic_dielectric_constant": 4.432, "hse06_gap_between_levels_at_gamma_ev": 3.551, "failures": [], "structure_from_the_learned_potential": {"cubic_cell_side_angstrom": 10.588, "positions_angstrom": {"Al": [[9.705, 2.782, 1.023], [4.195, 8.656, 10.449], [2.269, 7.728, 3.046], [6.094, 3.29, 5.21], [6.012, 5.65, 9.221], [2.745, 1.85, 2.177], [0.778, 5.367, 6.483], [9.756, 7.576, 0.083], [2.993, 6.119, 8.985], [2.442, 0.033, 4.067], [5.302, 5.829, 6.733], [7.392, 3.015, 9.559], [1.553, 9.183, 8.994], [0.558, 0.297, 6.585], [8.447, 6.146, 7.932], [9.206, 4.74, 3.478], [8.927, 0.229, 4.976], [2.025, 9.553, 1.442], [5.437, 0.608, 10.511], [4.902, 8.842, 4.704], [5.426, 1.045, 3.147], [3.961, 10.046, 7.54]], "Hf": [[8.93, 3.151, 6.905], [7.033, 8.369, 9.873], [6.962, 8.854, 2.37], [2.593, 7.61, 6.119], [3.2, 4.82, 4.248], [6.29, 3.517, 1.866], [4.076, 3.463, 9.599]], "N": [[3.337, 8.27, 1.49], [2.481, 5.963, 2.671], [8.623, 8.967, 0.774], [1.623, 3.936, 5.628], [5.901, 9.548, 0.644], [4.951, 4.794, 2.903], [10.313, 3.748, 2.462], [7.531, 9.779, 8.515], [6.592, 6.865, 7.827], [7.092, 2.592, 6.502], [2.621, 2.585, 8.448], [1.536, 0.476, 2.422], [0.437, 0.372, 8.417], [5.813, 2.047, 9.376], [0.629, 8.58, 2.638], [1.773, 1.065, 5.426], [0.99, 6.791, 5.201], [2.963, 5.104, 10.567], [4.026, 6.338, 5.486], [4.5, 5.075, 8.259], [6.505, 7.915, 4.634], [3.043, 8.882, 4.399]], "O": [[10.553, 8.631, 9.494], [7.468, 10.478, 5.922], [8.896, 7.392, 6.504], [9.6, 1.159, 3.587], [5.576, 1.579, 1.472], [9.463, 3.865, 4.996], [4.554, 0.976, 6.876], [6.375, 2.366, 3.733], [2.896, 7.901, 9.317], [1.848, 6.22, 7.637], [10.232, 9.684, 5.625], [7.604, 4.51, 2.891], [5.714, 4.596, 0.177], [9.887, 1.004, 0.556], [4.899, 8.967, 6.52], [9.809, 5.024, 7.377], [2.218, 3.284, 3.004], [0.458, 3.264, 10.53], [2.008, 10.208, 10.405], [0.094, 6.29, 0.743], [8.611, 9.457, 3.594], [5.265, 7.136, 10.149], [3.754, 1.141, 3.467], [2.286, 9.424, 7.317], [8.007, 3.063, 0.625], [7.521, 4.565, 8.69], [3.153, 2.137, 0.495], [6.473, 5.0, 5.597], [8.508, 6.876, 9.608], [6.277, 7.052, 1.984], [8.808, 6.443, 3.754], [4.348, 3.38, 5.337], [5.701, 10.001, 3.531], [9.834, 1.542, 6.106], [4.447, 10.098, 9.248], [8.538, 1.917, 8.658]], "Zr": [[9.992, 10.205, 2.218], [0.461, 2.656, 4.241], [6.522, 6.064, 3.821], [1.252, 4.874, 1.309], [9.307, 10.5, 9.438], [7.183, 8.459, 6.546], [9.987, 7.854, 4.595], [4.245, 6.142, 1.387], [6.545, 1.0, 7.537], [2.94, 2.445, 6.432], [1.468, 1.657, 9.793]]}}, "structure_relaxed_by_dft": {"cubic_cell_side_angstrom": 10.576, "positions_angstrom": {"Al": [[9.693, 2.783, 1.012], [4.183, 8.66, 10.442], [2.277, 7.73, 3.037], [6.082, 3.284, 5.204], [6.0, 5.637, 9.211], [2.744, 1.868, 2.181], [0.772, 5.365, 6.479], [9.734, 7.565, 0.09], [2.986, 6.114, 8.975], [2.437, 0.039, 4.063], [5.299, 5.815, 6.722], [7.391, 3.006, 9.543], [1.546, 9.188, 8.982], [0.556, 0.298, 6.58], [8.431, 6.133, 7.923], [9.185, 4.726, 3.475], [8.925, 0.226, 4.976], [2.02, 9.55, 1.452], [5.437, 0.603, 10.492], [4.898, 8.835, 4.7], [5.413, 1.041, 3.144], [3.962, 10.035, 7.537]], "Hf": [[8.923, 3.154, 6.9], [7.011, 8.348, 9.855], [6.954, 8.842, 2.363], [2.599, 7.61, 6.118], [3.191, 4.827, 4.249], [6.282, 3.502, 1.858], [4.074, 3.448, 9.588]], "N": [[3.338, 8.266, 1.492], [2.481, 5.967, 2.666], [8.596, 8.956, 0.768], [1.608, 3.928, 5.627], [5.892, 9.529, 0.638], [4.94, 4.795, 2.89], [10.295, 3.734, 2.46], [7.521, 9.761, 8.494], [6.584, 6.847, 7.813], [7.089, 2.584, 6.49], [2.624, 2.552, 8.448], [1.536, 0.497, 2.418], [0.447, 0.356, 8.41], [5.812, 2.045, 9.364], [0.64, 8.588, 2.636], [1.763, 1.071, 5.416], [1.008, 6.771, 5.18], [2.953, 5.098, 10.553], [4.04, 6.344, 5.472], [4.484, 5.066, 8.243], [6.496, 7.905, 4.621], [3.038, 8.876, 4.396]], "O": [[10.547, 8.624, 9.508], [7.462, 10.461, 5.9], [8.893, 7.387, 6.499], [9.587, 1.152, 3.587], [5.577, 1.558, 1.469], [9.448, 3.857, 4.993], [4.548, 0.972, 6.855], [6.355, 2.369, 3.726], [2.894, 7.901, 9.297], [1.845, 6.22, 7.623], [10.23, 9.67, 5.617], [7.587, 4.495, 2.893], [5.701, 4.591, 0.173], [9.878, 1.003, 0.558], [4.905, 8.955, 6.521], [9.794, 5.027, 7.369], [2.211, 3.301, 3.003], [0.455, 3.263, 10.512], [2.02, 10.192, 10.4], [0.071, 6.286, 0.781], [8.608, 9.44, 3.589], [5.244, 7.123, 10.129], [3.745, 1.157, 3.473], [2.289, 9.421, 7.307], [7.995, 3.058, 0.622], [7.512, 4.555, 8.676], [3.158, 2.159, 0.499], [6.468, 4.987, 5.591], [8.503, 6.871, 9.588], [6.277, 7.037, 1.971], [8.8, 6.429, 3.758], [4.341, 3.385, 5.333], [5.693, 9.986, 3.526], [9.816, 1.534, 6.105], [4.451, 10.094, 9.239], [8.538, 1.909, 8.647]], "Zr": [[9.981, 10.195, 2.219], [0.462, 2.647, 4.246], [6.515, 6.051, 3.81], [1.25, 4.875, 1.324], [9.289, 10.483, 9.423], [7.178, 8.445, 6.536], [9.987, 7.838, 4.591], [4.239, 6.137, 1.367], [6.531, 0.997, 7.509], [2.931, 2.452, 6.429], [1.463, 1.643, 9.796]]}}, "run_times": ["melt and quench on the learned potential PET-MAD-S 1.6 (with VASP's single points, to correct its pressure), 6 runs (98 to 103 atoms): 5,590 to 6,085 s each on 4 vCPUs (AMD EPYC).", "r²SCAN+rVV10 relaxation in VASP, 6 runs (98 to 103 atoms): 225 to 443 s each on 16 vCPUs (AMD EPYC, Intel Xeon).", "r²SCAN response to a field in VASP, 4 runs (98 to 103 atoms): 1,188 to 1,654 s each on 16 vCPUs (AMD EPYC).", "r²SCAN+rVV10 force constants in VASP, 4 runs (98 to 103 atoms): 454 to 586 s each on 16 vCPUs (AMD EPYC, Intel Xeon).", "r²SCAN+rVV10 elastic constants in VASP, 6 runs (98 to 103 atoms): 639 to 1,092 s each on 16 vCPUs (AMD EPYC, Intel Xeon).", "HSE06 levels in VASP, 4 runs (98 to 103 atoms): 170 to 267 s each on 16 vCPUs (AMD EPYC, Intel Xeon).", "r²SCAN optical spectrum in VASP, 4 runs (98 to 103 atoms): 413 to 584 s each on 16 vCPUs (AMD EPYC, Intel Xeon)."]}